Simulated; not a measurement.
{"formula": "NaH", "space_group": "Fm-3m", "property": "elastic stiffness", "method": {"name": "r²SCAN, from the stresses under strains of about 1% with the atoms relaxed, at 0 K", "program": "dft", "known_error": "In our tests of r²SCAN on semiconductors and insulators without moments, the bulk modulus was typically 6% from the measured one (167 crystals), and the shear modulus 4%, mostly too high (57)."}, "notes": ["The constants are the independent ones, in Voigt's notation.", "The first three moduli are a polycrystal's, as Hill's means of Reuss's and Voigt's bounds, and they give the sound speeds and the Debye temperature. The hydrostatic bulk modulus is a single crystal's, in the limit of zero pressure. The minimum conductivity is Cahill's estimate of what vibrations alone would carry in the same solid fully disordered, at high temperature, and isn't the crystal's.", "An elastically stable crystal can still have unstable vibrations.", "The remaining notes are on the crystal's structure and ground state.", "The gap in r²SCAN is typically 20 to 30% too narrow, by our tests."], "caution": "The crystal's structure or ground state is in some doubt; see the notes after the results.", "structure": {"cell": {"a": 4.796}, "sites": [["Na", "4a", 0, 0, 0], ["H", "4b", 0.5, 0.5, 0.5]], "relaxed_in": "r²SCAN", "starting_structure": "a measured one from the Crystallography Open Database"}, "values": {"bulk_modulus_GPa": 24.4, "shear_modulus_GPa": 21.6, "young_modulus_GPa": 50.1, "poisson_ratio": 0.16, "elastically_stable": true, "elastic_constants_GPa": {"C11": 49.0, "C12": 12.1, "C44": 24.0}, "density_g_per_cm3": 1.45, "hydrostatic_bulk_modulus_GPa": 24.4, "bulk_modulus_bounds_GPa": [24.4, 24.4], "shear_modulus_bounds_GPa": [21.5, 21.8], "universal_anisotropy_index": 0.07, "bulk_over_shear_modulus": 1.13, "young_moduli_along_x_y_z_GPa": [44.2, 44.2, 44.2], "linear_compressibilities_along_x_y_z_per_TPa": [13.7, 13.7, 13.7], "longitudinal_sound_speed_km_per_s": 6.07, "transverse_sound_speed_km_per_s": 3.87, "mean_sound_speed_km_per_s": 4.25, "debye_temperature_K": 528, "minimum_lattice_thermal_conductivity_W_per_m_K": 1.3}, "measured": ["The measured bulk modulus is 19.4 ± 2 GPa, at room temperature, by high-pressure X-ray diffraction (Duclos et al., Physical Review B, 1987).", "A bulk modulus that is fitted to volumes under pressure depends on how fast the fit lets it rise with pressure, and can be off by several per cent. At room temperature it also tends to lie below its value at 0 K.", "Measured: bulk modulus 19 GPa (NaCl).", "Measured: density 1.396 g/cm³ (rock-salt).", "Measured: density 1.36 g/cm³ (298 K).", "Measured: density 1.36 g/cm³ (rock-salt)."], "ground_state": {"method": "r²SCAN", "program": "dft", "energy_above_hull_meV_per_atom": 0, "magnetic_order": "none"}, "notes_on_the_results": {"notes": ["The remaining notes are on the crystal's structure and ground state.", "Its volume ends 5% smaller than in the measured structure from which it began, which is beyond the usual error."]}, "run_times": {"this_property": ["r²SCAN relaxation in a fixed cell for the elastic constants, 2 runs (2 atoms, 9×9×9 k-mesh, 1 step): 2 to 3 s each on 4 vCPUs (AMD EPYC 9R45)."]}}